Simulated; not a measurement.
{"formula": "YRu6As4", "space_group": "P-6m2", "property": "optical response and colour of a metal", "method": {"name": "r²SCAN", "program": "dft", "known_error": "In our tests on 21 metals, its reflectance near 633 nm missed the measured one by 4 percentage points in the median, but by 19 to 28 in copper, TiN and AuAl₂, and in an earlier test by 38 in VN."}, "notes": ["The spectrum is that of independent particles, without local fields or spin–orbit coupling. The free electrons' damping isn't calculated, but taken as 0.1 eV. The transitions between bands are smeared by 0.1 eV, and their lifetimes, which would smooth peaks and dips, are left out.", "A reflectance is a flat surface's at normal incidence, and the colour is that of its mirror reflection in daylight. They and ε are means over polarisations. The film is free-standing and has that mean ε, and the sunlight is AM1.5G. The sphere is far smaller than the wavelength, and a value for a range is a mean over photon energy.", "The lowest plasmon is taken as the first energy at which ε₁ rises through zero with an ε₂ under 2, or under 5 if that zero is sharp. The strongest peak of energy loss can lie far higher. Over 8 eV ε₁ often grazes zero, so the plasmon can be many eV wide, and another zero could have counted. Its energy hasn't been tested against measurement."], "values": {"unscreened_plasma_energy_of_free_electrons_eV": 2.89, "least_unscreened_plasma_energy_over_polarisations_eV": 2.25, "polarisation_of_plasmon_and_onset": "along c", "lowest_plasmon_eV": 21.99, "interband_onset_eV": null, "reflectance_percent": {"450 nm": 52, "550 nm": 51, "633 nm": 51, "650 nm": 52}, "permittivity_at_633_nm": {"ε1": 5.8, "ε2": 21}, "interband_ε2": {"0.5 eV": 40, "0.75 eV": 40, "1 eV": 37, "1.25 eV": 30, "1.5 eV": 26, "2 eV": 21, "3 eV": 18, "5 eV": 10}, "colour_CIELAB": {"L*": 77, "a*": -1, "b*": -1, "C*": 1}, "sunlight_absorbed_by_an_opaque_piece_percent": 45, "daylight_through_a_10_nm_film_percent": 20, "width_of_hyperbolic_range_eV": 0.0, "absorption_of_a_small_sphere_in_water_um2_per_um3": {"400 to 700 nm": 11, "700 to 1350 nm": 4.4}, "mean_interband_ε2_from_800_to_2500_nm": 35}, "structure": {"cell": {"a": 7.126, "c": 3.831}, "sites": [["Y", "1a", 0, 0, 0], ["Ru", "3j", 0.5358, 0.4642, 0], ["Ru", "3k", 0.2008, 0.7992, 0.5], ["As", "1c", "1/3", "2/3", 0], ["As", "3k", 0.8109, 0.1891, 0.5]], "relaxed_in": "r²SCAN", "starting_structure": "a calculated one from the Alexandria database"}, "ground_state": {"method": "r²SCAN", "program": "dft", "energy_above_hull_meV_per_atom": 19, "magnetic_order": "none"}, "notes_on_the_results": {"notes": ["The free electrons' plasma energy is 2.89 eV (2.2 across c and 3.9 along c). The plasmon is given for light polarised along c, where the crystal conducts best. That polarisation's ε₁ first rises through zero at 0.71 eV, but with an ε₂ of 35 that is too damped to count as a plasmon. The lowest zero that is sharp, or has little loss, is the plasmon at 21.99 eV.", "For light polarised along c, the ε₂ of the transitions between bands is already over 1 at 0.3 eV, the lowest energy that is looked at, so no onset is given. A clear window, in which it stays under 1 just above the plasmon, is looked for only where the plasmon lies under 5 eV.", "At 633 nm, depending on the polarisation, it reflects 53% across c and 47% along c, a contrast of 7 points by the unrounded values.", "The absorption of a small sphere of it in water has no strong, clear peak between 0.5 and 5 eV, but rises to 43 μm² per μm³ by 5 eV. The sphere's plasmon needs ε₁ near −3.5 and a small ε₂.", "From 3.43 eV to 4.35 eV, ε₁ is negative for one polarisation and positive for another, and that is the widest of several such stretches. But to count as hyperbolic it has to be larger in size than ε₂ in both, and no such range is 0.05 eV wide. Within that stretch it comes nearest at 3.68 eV, where ε is −1.6 + 14i across c and 2.3 + 13i along c."]}, "run_times": {"this_property": ["r²SCAN single point with independent-particle optics (11 atoms, 396 k-points, 172 bands, k·p interpolation between the k-points): 2.1 min on 4 vCPUs (AMD EPYC)."]}}